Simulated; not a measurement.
{"formula": "MgZrIr2", "space_group": "Fm-3m", "property": "orbital make-up of the electronic states", "method": {"name": "r²SCAN, with Löwdin's projections of the states", "program": "our DFT code", "known_error": "In our tests on 61 crystals, our DFT code and VASP agreed within 0.05 eV on a centre and 1 point on a share nine times in ten, but another choice of orbitals often changes a share by 10 to 60% of itself, and typically moves a centre by 0.1 eV, or by 0.3 for an early metal's d and 0.7 for a metal's p."}, "notes": ["Our DFT code projects the states on free atoms' orbitals, made orthogonal by Löwdin's method, and our own script averages over energy, so counts and shares are approximate.", "A shell's centre is the mean energy of the middle 80% of its filled states, over all its element's atoms, and its marks are the means around their 10% and 90% points. Its count includes its share of the bonds, so a formally empty shell has one too.", "Energies are from the Fermi level, and states are counted down to −12 eV, or −17 for Zr 4d. A shell may have gaps between its marks, so its centre is a mean and needn't be a level. Weight in a distant band can pull a mark far out, and the centre too.", "Densities of states are of both spins, and are converged to about 5%, except beside narrow peaks and in dips. Those at the Fermi level are averaged over about 0.1 eV, so beside a steep edge they take in its tail.", "The rest of the states lies in shells that aren't named, such as most elements' outer s, or in no orbital, as between the atoms. Most metals' empty p shells aren't projected on, so their neighbours' counts and shares take in part of that weight.", "These states are calculated without spin–orbit coupling, which would split Ir 5d."], "structure": {"cell": {"a": 6.384}, "sites": [["Mg", "4a", 0, 0, 0], ["Zr", "4b", 0.5, 0.5, 0.5], ["Ir", "8c", 0.25, 0.25, 0.25]], "relaxed_in": "r²SCAN", "starting_structure": "a calculated one from the Open Quantum Materials Database"}, "values": {"filled_shells": {"Zr 4d": {"electrons_per_atom": 3.1, "centre_eV": -3.55, "lower_mark_eV": -5.5, "upper_mark_eV": -1.1}, "Ir 5d": {"electrons_per_atom": 8.2, "centre_eV": -3.23, "lower_mark_eV": -4.9, "upper_mark_eV": -1.8}}, "states_at_the_fermi_level_per_eV_per_atom": 0.079, "mean_states_per_eV_per_atom_in_ranges_from_the_fermi_level": {"−1.5 to 0 eV": 0.32, "−0.3 to 0 eV": 0.052, "0 to 0.3 eV": 0.22, "0 to 1.5 eV": 0.55}, "shares_at_the_fermi_level_percent": {"Ir 5d": 59, "Zr 4d": 14, "the rest": 27}, "states_at_the_fermi_level_per_eV_per_atom_of_its_element": {"Zr 4d": 0.044, "Ir 5d": 0.093}}, "ground_state": {"method": "r²SCAN", "program": "our DFT code", "energy_above_hull_meV_per_atom": 0, "magnetic_order": "none"}, "notes_on_the_results": {"notes": ["Within 1.5 eV of the Fermi level the density of states, per eV and atom and averaged over about 0.1 eV, is highest (0.81) at +0.45 eV. Within 1.5 eV of the Fermi level it is lowest (0.047) at −0.10 eV."]}, "run_times": {"this_property": ["Our DFT code, r²SCAN single point with density of states (4 atoms, 10×10×10 k-mesh, 18×18×18 k-mesh for the density of states): 10 s on 4 vCPUs (AMD EPYC)."]}}